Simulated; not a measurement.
{"material": "amorphous Ca₀.₉Sc₀.₁O₁.₀₅ on Si", "family": "amorphous insulators on silicon, germanium and other cubic channels", "design": {"channel": "Si", "host": "Ca", "guest": "Sc", "share": 0.1, "nitrogen": 0}, "what": "one cell of amorphous Ca₀.₉Sc₀.₁O₁.₀₅", "formula": "Ca50Sc6O59", "method": "Quenched from the melt with the learned potential PET-MAD, which also gave the vibrations, and relaxed with its cell in r²SCAN (our DFT code). The gap with vibrations is from one snapshot, so its difference from the gap at rest is noisy. A gap is at Γ. It passes over one filled level for every 20 anions, and up to as many empty ones that are spread over fewer than ten atoms. The optical permittivity is from r²SCAN in VASP.", "check_against_measurements": {"summary": "This method failed its check, against internal photoemission from one group on 12 channels and photoemission from seven groups on silicon. Between channels, a change in the insulator's conduction edge over the channel's valence edge was 0.68 eV off (root mean square), where 0.5 was allowed and predicting no change gives 0.70. A change of insulator was 0.69 eV off for electrons, against 0.64, and 0.87 for holes, against 0.92. Without silica, both were about twice as far off as predicting no change. Against internal photoemission, the conduction edges of insulators other than silica lay 0.5 eV too low on silicon, on average, and 0.5 eV too high on germanium. Barriers for holes were 0.7 eV too high on average, and Al₂O₃'s and HfO₂'s on silicon 0.9 to 2.3 eV too high. Nine of the alloy channels weren't compared, SiGe among them. The channel's gap, which the barrier for electrons subtracts, is unchecked, as are the density, the permittivity and the bonds.", "properties": {}}, "caveats": ["By our own rule, a cell is partly crystallised if its cations' strongest Bragg peak is over half a perfect crystal's. Glassy ones have 0.15 to 0.4 of it, and some lie between.", "The hybrid's gaps of these glasses can miss those of real films by about 2 eV either way. Silica's is 9.9 eV against a measured 8.9 (Afanas'ev and Stesmans, 2000)."], "quench_ps": 13.8, "partly_crystallised": false, "gap_ev": {"r2scan": 2.901, "hse06": 3.729, "dielectric_dependent_pbe0": 4.96, "dielectric_dependent_pbe0_with_vibrations": 4.838}, "cations": {"Ca": {"anions_around": 5.22, "median_bond_angstrom": 2.349}, "Sc": {"anions_around": 5.167, "median_bond_angstrom": 2.083}}, "largest_force_left_ev_angstrom": 0.063, "structure_from_learned_potential": {"lattice_angstrom": [[12.494, 0.0, 0.0], [0.0, 12.494, 0.0], [0.0, 0.0, 12.494]], "sites_fractional": [["O", 0.8488, 0.7005, 0.0371], ["O", 0.7128, 0.5356, 0.7591], ["Ca", 0.0979, 0.605, 0.5455], ["O", 0.0066, 0.4491, 0.6147], ["Ca", 0.8984, 0.1033, 0.1863], ["Ca", 0.1442, 0.0627, 0.2781], ["Ca", 0.9678, 0.5401, 0.1048], ["Ca", 0.6737, 0.3686, 0.8278], ["O", 0.3811, 0.673, 0.0047], ["Ca", 0.7264, 0.1491, 0.3392], ["O", 0.0569, 0.3913, 0.0341], ["Ca", 0.7361, 0.2403, 0.6074], ["Ca", 0.105, 0.9996, 0.0466], ["O", 0.3293, 0.8677, 0.3425], ["Ca", 0.4451, 0.2466, 0.6234], ["Ca", 0.2125, 0.7233, 0.1067], ["Ca", 0.9548, 0.4106, 0.8723], ["O", 0.0114, 0.9609, 0.1948], ["O", 0.8241, 0.7896, 0.2502], ["Ca", 0.4963, 0.6669, 0.1437], ["O", 0.4125, 0.0956, 0.5353], ["Ca", 0.4298, 0.4266, 0.2744], ["Sc", 0.324, 0.215, 0.1537], ["Ca", 0.4826, 0.3322, 0.0008], ["Sc", 0.4057, 0.5812, 0.8756], ["O", 0.8127, 0.5457, 0.2239], ["Ca", 0.8179, 0.2496, 0.0068], ["Ca", 0.4098, 0.97, 0.2168], ["O", 0.105, 0.6247, 0.0063], ["O", 0.2096, 0.554, 0.6658], ["O", 0.3055, 0.2858, 0.9943], ["O", 0.1046, 0.9664, 0.4344], ["O", 0.6002, 0.3568, 0.6382], ["Ca", 0.2846, 0.7347, 0.6624], ["O", 0.4256, 0.6503, 0.7346], ["O", 0.2474, 0.9354, 0.6394], ["O", 0.3688, 0.1659, 0.7651], ["O", 0.2702, 0.6807, 0.485], ["O", 0.7551, 0.0143, 0.1265], ["Ca", 0.9412, 0.8926, 0.3495], ["Ca", 0.8254, 0.3993, 0.3383], ["Ca", 0.4155, 0.7145, 0.3769], ["Ca", 0.1201, 0.2329, 0.9612], ["Ca", 0.7617, 0.5882, 0.9218], ["O", 0.7984, 0.2666, 0.205], ["O", 0.9894, 0.9019, 0.9399], ["Sc", 0.7455, 0.671, 0.1648], ["O", 0.8047, 0.5553, 0.462], ["Ca", 0.9668, 0.0495, 0.8487], ["O", 0.6417, 0.2652, 0.9878], ["Ca", 0.2449, 0.2742, 0.417], ["Ca", 0.1323, 0.5875, 0.82], ["Ca", 0.9323, 0.64, 0.3418], ["O", 0.1547, 0.0713, 0.872], ["O", 0.4785, 0.293, 0.1741], ["O", 0.1235, 0.761, 0.7538], ["O", 0.6136, 0.695, 0.2918], ["O", 0.0055, 0.4559, 0.2955], ["Ca", 0.6621, 0.8996, 0.2395], ["Ca", 0.2001, 0.8932, 0.8502], ["O", 0.5758, 0.0524, 0.2823], ["Ca", 0.9896, 0.1161, 0.4765], ["O", 0.4262, 0.3419, 0.4371], ["Ca", 0.2875, 0.9914, 0.4664], ["O", 0.1012, 0.6765, 0.255], ["O", 0.4954, 0.4446, 0.8565], ["O", 0.6395, 0.5832, 0.0727], ["O", 0.0734, 0.2122, 0.345], ["Ca", 0.1843, 0.1289, 0.6985], ["O", 0.1711, 0.1573, 0.1241], ["O", 0.274, 0.5008, 0.8852], ["O", 0.3776, 0.9336, 0.8453], ["Ca", 0.3352, 0.092, 0.9263], ["Ca", 0.0695, 0.8912, 0.6071], ["O", 0.8753, 0.2688, 0.5053], ["O", 0.1872, 0.4483, 0.4673], ["Ca", 0.4091, 0.0024, 0.6918], ["O", 0.1284, 0.2466, 0.5644], ["O", 0.3228, 0.3668, 0.6437], ["O", 0.3616, 0.5958, 0.2529], ["Ca", 0.1904, 0.5284, 0.3062], ["Ca", 0.2212, 0.4616, 0.0444], ["Ca", 0.9849, 0.7291, 0.9095], ["Ca", 0.5961, 0.1288, 0.1123], ["Ca", 0.1667, 0.7901, 0.377], ["Ca", 0.0758, 0.3093, 0.1982], ["Ca", 0.9721, 0.2607, 0.6709], ["O", 0.5186, 0.8477, 0.1393], ["O", 0.314, 0.1279, 0.3072], ["O", 0.2533, 0.3686, 0.224], ["Ca", 0.4782, 0.1622, 0.3809], ["Ca", 0.8539, 0.5421, 0.6528], ["O", 0.0057, 0.0646, 0.6668], ["O", 0.9387, 0.5786, 0.819], ["Ca", 0.5583, 0.5355, 0.6842], ["O", 0.5366, 0.5531, 0.496], ["O", 0.8304, 0.2821, 0.7781], ["Sc", 0.1649, 0.3942, 0.6412], ["Sc", 0.6618, 0.5844, 0.3944], ["O", 0.9611, 0.1449, 0.0042], ["Ca", 0.3205, 0.3431, 0.8193], ["Ca", 0.024, 0.3617, 0.4508], ["O", 0.8612, 0.0453, 0.369], ["O", 0.0115, 0.7519, 0.4766], ["Sc", 0.5748, 0.3798, 0.4739], ["Ca", 0.8799, 0.8784, 0.0895], ["O", 0.6358, 0.4375, 0.3316], ["O", 0.1167, 0.3159, 0.785], ["Ca", 0.4185, 0.8494, 0.9896], ["Ca", 0.3439, 0.5133, 0.542], ["Ca", 0.697, 0.4187, 0.1328], ["O", 0.4185, 0.095, 0.0829], ["O", 0.6299, 0.2297, 0.4634], ["O", 0.2458, 0.8855, 0.038], ["O", 0.8171, 0.4307, 0.9879]]}, "structure_after_r2scan": {"lattice_angstrom": [[12.393, 0.018, 0.015], [0.018, 12.441, 0.166], [0.015, 0.166, 12.527]], "sites_fractional": [["O", 0.8444, 0.6999, 0.031], ["O", 0.7104, 0.5403, 0.7547], ["Ca", 0.0993, 0.6067, 0.5444], ["O", 0.0041, 0.4481, 0.6098], ["Ca", 0.8962, 0.0938, 0.1904], ["Ca", 0.1509, 0.0612, 0.2801], ["Ca", 0.9509, 0.5315, 0.0896], ["Ca", 0.6793, 0.3712, 0.8334], ["O", 0.3699, 0.6669, 0.021], ["Ca", 0.7316, 0.1508, 0.3564], ["O", 0.0439, 0.385, 0.0261], ["Ca", 0.7369, 0.2471, 0.6127], ["Ca", 0.1048, 0.0018, 0.0485], ["O", 0.3348, 0.8765, 0.3435], ["Ca", 0.4482, 0.2462, 0.6288], ["Ca", 0.2028, 0.7278, 0.1031], ["Ca", 0.9481, 0.4137, 0.8583], ["O", 0.0176, 0.9566, 0.1992], ["O", 0.8282, 0.7807, 0.2489], ["Ca", 0.4892, 0.6711, 0.1554], ["O", 0.4077, 0.0966, 0.5428], ["Ca", 0.4295, 0.4298, 0.2713], ["Sc", 0.3223, 0.2261, 0.15], ["Ca", 0.4828, 0.2891, 0.9818], ["Sc", 0.4158, 0.5754, 0.896], ["O", 0.805, 0.5422, 0.2158], ["Ca", 0.8308, 0.262, 0.0186], ["Ca", 0.4116, 0.9787, 0.2109], ["O", 0.098, 0.6222, 0.005], ["O", 0.2128, 0.5514, 0.6644], ["O", 0.2956, 0.2896, 0.9912], ["O", 0.1092, 0.9652, 0.439], ["O", 0.5989, 0.3601, 0.6403], ["Ca", 0.2916, 0.7258, 0.6739], ["O", 0.4359, 0.6573, 0.7615], ["O", 0.2469, 0.9416, 0.6512], ["O", 0.3773, 0.1676, 0.7772], ["O", 0.2773, 0.6926, 0.497], ["O", 0.76, 0.9996, 0.1273], ["Ca", 0.9438, 0.8852, 0.3526], ["Ca", 0.8196, 0.3977, 0.3252], ["Ca", 0.4208, 0.7214, 0.3863], ["Ca", 0.1188, 0.2339, 0.9567], ["Ca", 0.7493, 0.5973, 0.9159], ["O", 0.7911, 0.2579, 0.2051], ["O", 0.9971, 0.8989, 0.9412], ["Sc", 0.7405, 0.6708, 0.1594], ["O", 0.8053, 0.5526, 0.456], ["Ca", 0.9662, 0.0498, 0.852], ["O", 0.6562, 0.2554, 0.9856], ["Ca", 0.2448, 0.2736, 0.4151], ["Ca", 0.1319, 0.5852, 0.8173], ["Ca", 0.9326, 0.6368, 0.3319], ["O", 0.1531, 0.0725, 0.8721], ["O", 0.4897, 0.3279, 0.1499], ["O", 0.1253, 0.76, 0.7562], ["O", 0.6134, 0.6997, 0.2929], ["O", 0.0025, 0.4532, 0.2849], ["Ca", 0.6632, 0.8948, 0.2448], ["Ca", 0.1987, 0.8946, 0.8494], ["O", 0.5827, 0.0543, 0.2866], ["Ca", 0.9914, 0.1123, 0.4763], ["O", 0.4244, 0.3409, 0.4336], ["Ca", 0.2895, 0.9861, 0.4758], ["O", 0.1042, 0.683, 0.2579], ["O", 0.4969, 0.4348, 0.862], ["O", 0.6276, 0.5939, 0.0676], ["O", 0.0746, 0.2101, 0.3432], ["Ca", 0.1872, 0.1277, 0.6987], ["O", 0.1767, 0.1553, 0.1228], ["O", 0.2772, 0.5066, 0.8852], ["O", 0.3785, 0.9323, 0.8508], ["Ca", 0.3306, 0.0841, 0.9357], ["Ca", 0.0721, 0.8881, 0.6112], ["O", 0.8718, 0.2617, 0.4986], ["O", 0.1834, 0.4519, 0.4609], ["Ca", 0.4127, 0.0038, 0.7009], ["O", 0.1282, 0.2459, 0.5613], ["O", 0.3241, 0.3663, 0.639], ["O", 0.3631, 0.598, 0.2753], ["Ca", 0.1865, 0.5275, 0.2969], ["Ca", 0.2149, 0.461, 0.0393], ["Ca", 0.9827, 0.7288, 0.9027], ["Ca", 0.6187, 0.1221, 0.1151], ["Ca", 0.1725, 0.7918, 0.3777], ["Ca", 0.0737, 0.3068, 0.1948], ["Ca", 0.9736, 0.257, 0.6666], ["O", 0.518, 0.8534, 0.139], ["O", 0.3201, 0.1365, 0.303], ["O", 0.2512, 0.3706, 0.2174], ["Ca", 0.4796, 0.157, 0.3892], ["Ca", 0.8512, 0.546, 0.6451], ["O", 0.0051, 0.063, 0.6696], ["O", 0.9383, 0.5839, 0.8083], ["Ca", 0.5511, 0.5338, 0.6887], ["O", 0.5359, 0.5548, 0.4984], ["O", 0.833, 0.2886, 0.7712], ["Sc", 0.1639, 0.3931, 0.6366], ["Sc", 0.661, 0.5835, 0.3932], ["O", 0.9621, 0.1401, 0.0087], ["Ca", 0.3203, 0.3508, 0.8175], ["Ca", 0.0192, 0.3625, 0.4465], ["O", 0.863, 0.038, 0.3716], ["O", 0.0116, 0.7508, 0.4759], ["Sc", 0.5716, 0.3803, 0.4757], ["Ca", 0.8868, 0.8706, 0.0924], ["O", 0.6312, 0.4376, 0.3323], ["O", 0.1169, 0.3182, 0.7812], ["Ca", 0.4216, 0.8388, 0.9886], ["Ca", 0.3418, 0.5115, 0.5273], ["Ca", 0.6647, 0.4144, 0.1238], ["O", 0.4321, 0.1173, 0.0796], ["O", 0.6246, 0.2271, 0.4744], ["O", 0.2531, 0.8945, 0.0411], ["O", 0.8079, 0.4389, 0.9785]]}, "run_times": ["r²SCAN and HSE06 on the channel's crystal in our DFT code (8 atoms): 26 s on 16 vCPUs (Intel Xeon).", "melt, quench and vibrations of the glass with PET-MAD, 6 runs (115 atoms): 2,684 to 2,909 s each on 4 vCPUs (AMD EPYC).", "r²SCAN relaxation of the glass in our DFT code, 6 runs (115 atoms): 146 to 559 s each on 16 vCPUs (AMD EPYC, Intel Xeon).", "levels of the glass in our DFT code, once with HSE06 and twice with dielectric-dependent PBE0, 6 runs (115 atoms): 338 to 557 s each on 16 vCPUs (AMD EPYC, Intel Xeon).", "melt and quench of the insulator on the channel with PET-MAD, 10 runs (227 atoms): 669 to 2,847 s each on 16 vCPUs (AMD EPYC, Intel Xeon).", "r²SCAN relaxation of the stack in our DFT code, 10 runs (227 atoms): 162 to 442 s each on 16 vCPUs (AMD EPYC, Intel Xeon)."]}